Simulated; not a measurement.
{"title": "Selective deposition: binding and first reactions of MoOCl₄ [tetrachlorooxomolybdenum] on 4H-SiC(0001), with one H on each top Si atom", "notation": "A star marks what is bound to the surface. ·H marks a molecule or ligand that has taken up a hydrogen.", "series": [{"series": "Selective deposition: MoOCl₄ [tetrachlorooxomolybdenum] on each surface", "what_changes": "the surface"}, {"series": "Selective deposition: each precursor on 4H-SiC(0001), with one H on each top Si atom", "what_changes": "the precursor"}], "method": {"slab": "The slab was cut from the bulk crystal, with 4 bilayers and an H-capped back. The lowest bilayer and its H are held. For this record DFT relaxed all but the 36 held atoms of the slab's 120 (Si₄₈C₄₈H₂₄), in a periodic cell of 10.65 by 10.65 Å at 120° (0.98 nm²) that is 30 Å high.", "dft": "Plane-wave PAW DFT, with a cutoff of 540 eV (around which the plane waves fade out), the Γ point alone, Gaussian smearing of 0.01 eV and a dipole correction. Each gas is one molecule in a box, at the same cutoff. Structures were converged on r²SCAN+rVV10's own forces, to 0.03 eV/Å unless a doubt says otherwise, by our optimiser, in which a learned potential only chooses the next point. Each energy is then a single point with a search for lower electronic states, magnetic ones included. The values in HSE06-D3(BJ), optB88-vdW and rev-vdW-DF2 are such single points on r²SCAN+rVV10's structures, and not those methods' own minima or saddles. ωB97M-V was run only where r²SCAN+rVV10 gives the slab a gap of over 1.2 eV in all the states concerned.", "search_for_poses": "Poses of the whole molecule were proposed by the learned potential PET-MAD-S 1.6.0 and another learned potential, from 208 starts and by brief heating. DFT relaxed 6 of the lowest. The bound state is the lowest that stayed whole, of those and of the reactions' own starts, and a lower one may exist.", "search_for_reactions": "The sorts of reaction were chosen by rule, from the molecule's groups and the face's sites. Each was searched with the potential PET-MAD (PET-MAD-S 1.6, learned from r²SCAN without spin), with D3(BJ) added, from many docked starts at a few sites of each kind and from the lowest poses, by climbing from half-made bonds and by driving them. A second search with a learned potential proposed further paths. DFT followed the likeliest paths of the likeliest sorts, going by their tops and by how firmly their products are held. A product is its own path's, and a lower one may lie at another site. A saddle has a negative curvature in DFT, and was followed down on both sides. No barrier was searched for between the gas, the bound state and a path's own start. A lower path, or another reaction altogether, may exist.", "warnings": "The optimiser's points go through the program's interface for dynamics, which can warn of a trajectory's energy whenever the search jumps to an unrelated structure. A real change of electronic state at a given structure shows against its single point, and is then listed as a doubt.", "states": "All of these are r²SCAN+rVV10's, unless a key names another method. An atom's number is its place in the cell, and a bonded neighbour is any atom within about 1.3 times the sum of the covalent radii, which at a saddle can be a mere contact. Energies count from the surface before the step, with any arriving gas far away. An imaginary wavenumber is from DFT's curvature along a direction that the optimiser's model gave, so its size is a lower limit. Atoms' moments are Hirshfeld's. A slab's gap and edges are those of the whole thin slab at its k-points, surface states and underside included, so they aren't the material's own. Where a molecule has no bound empty level, its LUMO is a state of its box. The dipole is the whole cell's, and is positive where its positive end is on top. Lists of vibrations hold the other atoms still, and so can give a smaller imaginary one. Positions are those of the molecule and the atoms that hold it, with the vacuum along +z."}, "known_errors": ["This method's transition states missed our check against measurements: r²SCAN+rVV10 put 18 of 19, mostly of small molecules on silicon and metals, lower against the gas than experiments do, and was off by 0.38 eV on average (76% of their mean size, or 3.7 decades in a rate at 250 °C), and rev-vdW-DF2 by 0.30 eV (59%). A second check judged r²SCAN+rVV10's mean errors by pass marks that we fixed beforehand. Its measurements are mostly of small molecules, and its desorptions mostly of weakly bound ones, near 200 K. The 55 free-energy barriers to desorption from metals were 22% off, mostly too high, which passes, but is no better than guessing one value for all (rev-vdW-DF2 was 30% off, mostly too low, and misses). Without Au and Ag r²SCAN+rVV10's error is 32%, which would miss. The 31 on bare oxides and graphite were 18% off, which passes (rev-vdW-DF2 was 29% off, and misses). The 20 prefactors of desorption were 1.5 decades off, mostly too high, which only just passes, but is no better than guessing one value for all. The 16 free-energy barriers to a first reaction on metals were 26% off, mostly too low, which misses (rev-vdW-DF2 was 26% off, mostly too low, and misses). The 14 free-energy barriers to a layer's decomposition on metals were 51% off, mostly too high, which misses, and is no better than guessing one value for all (rev-vdW-DF2 was 50% off, and misses). The worst was four times too high, in a perfect layer that left its fragments no free site, and 3 more layers gave no value. The 10 chances that a precursor reacts at a collision were 4.2 decades off, too high in 8, which misses, and is no better than guessing one value for all (rev-vdW-DF2 was 4.0 decades off, too high in 8, and misses). About half of those references are our estimates from the dose that saturates a face, whereas the calculation is for its best site. The 12 chances that H₂ or CH₄ reacts at a collision with a metal were 1.6 decades off, too high in 12, which passes (rev-vdW-DF2 was 1.0 decades off, too high in 10, and passes). The 43 full layers' densities were 27% off, which misses. On metals the outcome was right for 42 of 43 molecules that react on heating, and 18 of 27 that leave whole, which misses. Another 5 of its slowest cases hadn't ended. No rate was checked for a precursor of Mo, Ru or Hf, on a native oxide, or for any precursor on a layer.", "In r²SCAN+rVV10, 39 bound states moved by 0.02 eV on average (1% of the binding), and by 0.2 eV at most. The tops of 34 fastest reactions moved by 0.11 eV (11% of the barrier): four were lower by 0.1 to 0.5 eV, and three were higher, the worst by 0.8 and 1.2 eV. Once a slower reaction's top fell by 0.5 eV, which made it the fastest. Both searches share their potentials and their rules for sites, so they can miss the same path.", "Outside the rates, energies are electronic ones, extrapolated to no smearing, with no zero-point, thermal or entropy terms and no spin–orbit coupling. They hold for this slab and coverage, and the slab's size wasn't varied for this case.", "The face is one ideal slab, without steps, defects or impurities other than any that its description names, and it carries one such molecule in each cell.", "These are calculated steps on ideal slabs, and no forecast of whether or where a film grows, even where the methods agree. A rule that we built on such steps called 22 of 50 published cases of selective deposition rightly (44%), where always saying “no selectivity” gets 25."], "doubts": ["Some of these results are doubtful; see the notes after them."], "binding": {"value": {"quantity": "adsorption energy, which is negative where it binds. With its sign turned it's the barrier to desorption, if none lies in the way of adsorption", "eV": {"r²SCAN+rVV10": -0.4, "HSE06-D3(BJ)": -0.65, "optB88-vdW": -0.54, "rev-vdW-DF2": -0.39}, "agreement": "The slab's 4 methods with dispersion agree on the sign, and span 0.26 eV, or 65% of r²SCAN+rVV10's value."}, "relaxed_poses_above_the_lowest_in_r²SCAN+rVV10_eV": "0.00, 0.00, 0.06, 0.06, 0.07, 0.09. These are the relaxations' own energies, before any search for a lower magnetic state.", "held_by": "no bond or hydrogen bond, going by distances", "shortest_distances_Å": {"its Cl to the face's H": 3.07}, "states": {"the surface alone": {"bonded_neighbours_Å": {"H118": "Si94 1.49"}, "bader_charges_e": {"H118": -0.69}, "gap_eV": {"r²SCAN+rVV10": 2.84, "HSE06-D3(BJ)": 3.43}, "band_edges_from_the_vacuum_eV": {"r²SCAN+rVV10": {"highest_filled": -6.14, "lowest_empty": -3.3}, "HSE06-D3(BJ)": {"highest_filled": -6.51, "lowest_empty": -3.08}}, "dipole_e_Å": -1.05}, "the free molecule": {"bonded_neighbours_Å": {"Mo121": "O122 1.65, Cl126 2.29, Cl123 2.29, Cl125 2.29, Cl124 2.29", "Cl123": "Mo121 2.29", "Cl125": "Mo121 2.29"}, "bader_charges_e": {"Mo121": 2.39, "Cl123": -0.44, "Cl125": -0.44}, "homo_lumo_gap_eV": {"r²SCAN+rVV10": 1.66, "HSE06-D3(BJ)": 2.49}}, "the bound molecule": {"bonded_neighbours_Å": {"H118": "Si94 1.49", "Mo121": "O122 1.65, Cl123 2.29, Cl125 2.29, Cl124 2.29, Cl126 2.29", "Cl123": "Mo121 2.29", "Cl125": "Mo121 2.29"}, "bader_charges_e": {"H118": -0.69, "Mo121": 2.39, "Cl123": -0.44, "Cl125": -0.44, "sum over the atoms from the gas": -0.03}, "gap_eV": {"r²SCAN+rVV10": 0.04, "HSE06-D3(BJ)": 0.55}, "dipole_e_Å": -1.13}}, "vibrations": {"method": "r²SCAN+rVV10, harmonic, with imaginary wavenumbers written as negative", "moving_atoms": "Cl4MoO", "zero_point_energy_less_the_reactants_eV": 0.01, "wavenumbers_per_cm": [1056, 397, 397, 383, 305, 260, 260, 222, 172, 155, 154, 62, 42, 35, 32, 19, 14, 8]}, "positions_Å": "Si94 0.00 12.30 15.27; H118 0.00 12.29 16.76; Mo121 0.01 10.77 19.95; O122 0.02 10.77 21.60; Cl123 -1.56 12.33 19.40; Cl124 -1.56 9.19 19.40; Cl125 1.58 12.34 19.39; Cl126 1.59 9.19 19.39"}, "reactions": [{"sort": "addition of the face's Si–H to its oxo ligand", "equation": "Si–H* + MoOCl₄ → Si–(MoOCl₄·H)*", "reacting_bonds": {"where_the_path's_search_began": "at a SiH bonded to three C, with that group's own hydrogen", "bonds_to_form": ["H113–Mo121", "O122–Si89"], "bonds_to_break": ["Si89–H113"]}, "outcome": "One saddle was found on the path.", "clusters": "A value “on a cluster” is the slab's in HSE06-D3(BJ), plus the named method's less HSE06-D3(BJ)'s on C3H10Cl4MoOSi, which is cut from each structure around the reacting atoms, with H on its 9 cut bonds. A gas is its own cluster. Those runs are the DFT code's, all-electron and scalar-relativistic, with the functionals in x2c-TZVPPall with added diffuse functions, and with no counterpoise correction. CCSD(T) is on restricted Hartree–Fock orbitals, with a frozen core and frozen natural orbitals, in x2c-TZVPPall, and MP2 adds the step to x2c-QZVPPall with diffuse functions, without extrapolating. Whatever the cluster leaves out, such as most of a molecule's binding by dispersion, stays the hybrid's. As a test of the cut, the change from r²SCAN+rVV10 to HSE06-D3(BJ) in the barrier differs by 0.19 eV between cluster and slab, or 13% of that value.", "values": [{"quantity": "barrier, from the bound molecule to the highest saddle", "eV": {"r²SCAN+rVV10": 1.62, "HSE06-D3(BJ)": 1.52, "optB88-vdW": 1.6, "rev-vdW-DF2": 1.55}, "agreement": "The slab's 4 methods with dispersion span 0.10 eV, or 6% of r²SCAN+rVV10's value."}, {"quantity": "energy of the highest saddle, from the reactants apart", "eV": {"r²SCAN+rVV10": 1.22, "HSE06-D3(BJ)": 0.87, "optB88-vdW": 1.06, "rev-vdW-DF2": 1.16, "ωB97M-V on a cluster": 1.03}, "agreement": "The slab's 4 methods with dispersion agree on the sign, and span 0.35 eV, or 29% of r²SCAN+rVV10's value."}, {"quantity": "reaction energy with all the products on the surface, from the reactants apart", "eV": {"r²SCAN+rVV10": -0.38, "HSE06-D3(BJ)": -0.81, "optB88-vdW": -0.42, "rev-vdW-DF2": -0.27, "ωB97M-V on a cluster": -0.83}, "agreement": "The slab's 4 methods with dispersion agree on the sign, and span 0.54 eV, or 142% of r²SCAN+rVV10's value."}], "notes": ["CCSD(T) on a cluster gave no energy for the arriving gas and the saddle. Its T₁ diagnostic of 0.026 is too large for one reference to be trusted."], "states": [{"state": "the path's start", "is": "a minimum", "energy_eV": -0.31, "lengths_Å": {"H113–Mo121": 3.41, "O122–Si89": 4.13, "Si89–H113": 1.49}, "bonded_neighbours_Å": {"Si89": "H113 1.49, C73 1.88, C74 1.88, C77 1.88", "H113": "Si89 1.49", "Mo121": "O122 1.65, Cl126 2.29, Cl125 2.29, Cl124 2.29, Cl123 2.29", "O122": "Mo121 1.65"}, "bader_charges_e": {"Si89": 2.87, "H113": -0.69, "Mo121": 2.38, "O122": -0.66, "sum over the atoms from the gas": -0.05}, "gap_eV": {"r²SCAN+rVV10": 0.03, "HSE06-D3(BJ)": 0.46}, "dipole_e_Å": -1.09}, {"state": "the saddle", "is": "a saddle", "energy_eV": 1.22, "lengths_Å": {"H113–Mo121": 1.9, "O122–Si89": 2.13, "Si89–H113": 1.76}, "angles_deg": {"Si89–H113–Mo121": 117, "H113–Si89–O122": 65}, "imaginary_wavenumber_per_cm": 232, "bonded_neighbours_Å": {"Si89": "H113 1.76, C77 1.87, C74 1.87, C73 1.90, O122 2.13", "H113": "Si89 1.76, Mo121 1.90", "Mo121": "O122 1.74, H113 1.90, Cl126 2.30, Cl125 2.30, Cl123 2.32, Cl124 2.32", "O122": "Mo121 1.74, Si89 2.13"}, "bader_charges_e": {"Si89": 2.83, "H113": -0.47, "Mo121": 2.29, "O122": -0.96, "sum over the atoms from the gas": -0.43}, "gap_eV": {"r²SCAN+rVV10": 0.85, "HSE06-D3(BJ)": 1.44}, "dipole_e_Å": -1.4}, {"state": "the path's end", "is": "a minimum", "energy_eV": -0.38, "lengths_Å": {"H113–Mo121": 1.64, "O122–Si89": 1.68, "Si89–H113": 3.3}, "bonded_neighbours_Å": {"Si89": "O122 1.68, C77 1.86, C74 1.86, C73 1.86", "H113": "Mo121 1.64", "Mo121": "H113 1.64, O122 1.82, Cl126 2.30, Cl125 2.30, Cl123 2.33, Cl124 2.34", "O122": "Si89 1.68, Mo121 1.82"}, "bader_charges_e": {"Si89": 3.02, "H113": -0.08, "Mo121": 2.19, "O122": -1.27, "sum over the atoms from the gas": -0.84}, "gap_eV": {"r²SCAN+rVV10": 1.3, "HSE06-D3(BJ)": 1.98}, "dipole_e_Å": -1.53}], "vibrations_at_its_top": {"method": "r²SCAN+rVV10, harmonic, with imaginary wavenumbers written as negative", "moving_atoms": "HCl4MoOSi", "zero_point_energy_less_the_reactants_eV": -0.03, "wavenumbers_per_cm": [1452, 1010, 819, 754, 499, 436, 397, 391, 357, 351, 312, 261, 238, 224, 206, 199, 135, 99, 91, 70, 49, 35, 12, -188]}, "positions_Å": {"the saddle": "C73 -0.88 4.62 14.66; C74 -0.89 7.69 14.71; C77 1.78 6.15 14.71; Si89 0.01 6.16 15.31; H113 -0.36 5.50 16.90; Mo121 0.21 6.50 18.41; O122 0.69 7.34 16.96; Cl123 0.77 4.31 18.91; Cl124 -1.97 5.89 18.90; Cl125 2.24 6.89 19.42; Cl126 -0.46 8.45 19.43", "the path's end": "C73 -0.89 4.62 14.67; C74 -0.89 7.69 14.66; C77 1.78 6.15 14.66; Si89 0.00 6.16 15.23; H113 -0.90 4.60 18.00; Mo121 -0.15 5.89 18.69; O122 0.05 6.23 16.91; Cl123 0.47 3.84 19.62; Cl124 -2.25 5.43 19.61; Cl125 2.02 6.41 19.22; Cl126 -0.76 8.04 19.23"}}, {"sort": "a swap of its Cl for the hydrogen of the face's Si–H", "equation": "Si–H* + MoOCl₄ → Si–Cl* + MoHOCl₃", "reacting_bonds": {"where_the_path's_search_began": "at a SiH bonded to three C", "bonds_to_form": ["Si95–Cl123", "Mo121–H119"], "bonds_to_break": ["Si95–H119"], "bonds_free_to_break_or_stay": ["Mo121–Cl123"]}, "outcome": "One saddle was found on the path.", "clusters": "A value “on a cluster” is the slab's in HSE06-D3(BJ), plus the named method's less HSE06-D3(BJ)'s on C3H10Cl4MoOSi, which is cut from each structure around the reacting atoms, with H on its 9 cut bonds. A gas is its own cluster. Those runs are the DFT code's, all-electron and scalar-relativistic, with the functionals in x2c-TZVPPall with added diffuse functions, and with no counterpoise correction. CCSD(T) is on restricted Hartree–Fock orbitals, with a frozen core and frozen natural orbitals, in x2c-TZVPPall, and MP2 adds the step to x2c-QZVPPall with diffuse functions, without extrapolating. Whatever the cluster leaves out, such as most of a molecule's binding by dispersion, stays the hybrid's. As a test of the cut, the change from r²SCAN+rVV10 to HSE06-D3(BJ) in the barrier differs by 0.18 eV between cluster and slab, or 10% of that value.", "values": [{"quantity": "barrier, from the bound molecule to the highest saddle", "eV": {"r²SCAN+rVV10": 1.89, "HSE06-D3(BJ)": 1.8, "optB88-vdW": 1.86, "rev-vdW-DF2": 1.81}, "agreement": "The slab's 4 methods with dispersion span 0.09 eV, or 5% of r²SCAN+rVV10's value."}, {"quantity": "energy of the highest saddle, from the reactants apart", "eV": {"r²SCAN+rVV10": 1.49, "HSE06-D3(BJ)": 1.15, "optB88-vdW": 1.32, "rev-vdW-DF2": 1.42, "ωB97M-V on a cluster": 1.23}, "agreement": "The slab's 4 methods with dispersion agree on the sign, and span 0.34 eV, or 23% of r²SCAN+rVV10's value."}, {"quantity": "reaction energy with all the products on the surface, from the reactants apart", "eV": {"r²SCAN+rVV10": -0.73, "HSE06-D3(BJ)": -1.11, "optB88-vdW": -0.75, "rev-vdW-DF2": -0.63, "ωB97M-V on a cluster": -1.25}, "agreement": "The slab's 4 methods with dispersion agree on the sign, and span 0.48 eV, or 66% of r²SCAN+rVV10's value."}, {"quantity": "reaction energy with the by-product in the gas, from the reactants apart", "eV": {"r²SCAN+rVV10": -0.35, "HSE06-D3(BJ)": -0.57, "optB88-vdW": -0.28, "rev-vdW-DF2": -0.29, "ωB97M-V on a cluster": -0.72}, "agreement": "The slab's 4 methods with dispersion agree on the sign, and span 0.29 eV, or 83% of r²SCAN+rVV10's value."}, {"quantity": "desorption energy of the by-product, which includes the surface's relaxation afterwards, with no barrier searched for", "eV": {"r²SCAN+rVV10": 0.37, "HSE06-D3(BJ)": 0.54, "optB88-vdW": 0.46, "rev-vdW-DF2": 0.33, "ωB97M-V on a cluster": 0.53}, "agreement": "The slab's 4 methods with dispersion agree on the sign, and span 0.21 eV, or 57% of r²SCAN+rVV10's value."}], "notes": ["CCSD(T) on a cluster gave no energy for the arriving gas and the leaving gas. Its T₁ diagnostic of 0.026 is too large for one reference to be trusted."], "states": [{"state": "the saddle", "is": "a saddle", "energy_eV": 1.49, "lengths_Å": {"Si95–Cl123": 2.65, "Mo121–H119": 1.96, "Si95–H119": 1.83, "Mo121–Cl123": 2.53}, "angles_deg": {"H119–Si95–Cl123": 63, "Mo121–Cl123–Si95": 88, "Si95–H119–Mo121": 145, "Cl123–Mo121–H119": 64}, "imaginary_wavenumber_per_cm": 190, "bonded_neighbours_Å": {"Si95": "H119 1.83, C83 1.88, C79 1.88, C80 1.92, Cl123 2.65", "H119": "Si95 1.83, Mo121 1.96", "Mo121": "O122 1.66, H119 1.96, Cl126 2.28, Cl125 2.29, Cl124 2.29, Cl123 2.53", "Cl123": "Mo121 2.53, Si95 2.65"}, "bader_charges_e": {"Si95": 2.71, "H119": -0.51, "Mo121": 2.35, "Cl123": -0.61}, "gap_eV": {"r²SCAN+rVV10": 0.37, "HSE06-D3(BJ)": 0.98}, "dipole_e_Å": -1.27}, {"state": "the path's end", "is": "a minimum", "energy_eV": -0.73, "lengths_Å": {"Si95–Cl123": 2.09, "Mo121–H119": 1.68, "Si95–H119": 4.44, "Mo121–Cl123": 3.58}, "bonded_neighbours_Å": {"Si95": "C79 1.87, C83 1.87, C80 1.87, Cl123 2.09", "H119": "Mo121 1.68", "Mo121": "O122 1.66, H119 1.68, Cl125 2.27, Cl124 2.27, Cl126 2.28", "Cl123": "Si95 2.09"}, "bader_charges_e": {"Si95": 2.92, "H119": -0.2, "Mo121": 2.24, "Cl123": -0.79}, "gap_eV": {"r²SCAN+rVV10": 0.91, "HSE06-D3(BJ)": 1.61}, "dipole_e_Å": -1.25}, {"state": "the surface after the step", "is": "a minimum", "lengths_Å": {"Si95–Cl123": 2.07}, "bonded_neighbours_Å": {"Si95": "C80 1.87, C79 1.87, C83 1.87, Cl123 2.07", "Cl123": "Si95 2.07"}, "bader_charges_e": {"Si95": 2.93, "Cl123": -0.78}, "gap_eV": {"r²SCAN+rVV10": 2.82, "HSE06-D3(BJ)": 3.41}, "band_edges_from_the_vacuum_eV": {"r²SCAN+rVV10": {"highest_filled": -6.29, "lowest_empty": -3.47}, "HSE06-D3(BJ)": {"highest_filled": -6.68, "lowest_empty": -3.26}}, "dipole_e_Å": -1.13}]}, {"sort": "exchange of its Cl with the face's Si–H", "equation": "Si–H* + MoOCl₄ → Si–MoOCl₃* + HCl", "reacting_bonds": {"where_the_path's_search_began": "at a SiH bonded to three C, with that group's own hydrogen", "bonds_to_form": ["H109–Cl126", "Mo121–Si85"], "bonds_to_break": ["Si85–H109"], "bonds_free_to_break_or_stay": ["Mo121–Cl126"]}, "outcome": "One saddle was found on the path. The path gave no sound product, so that was searched for apart, with the potential, and relaxed by DFT.", "doubts": ["Some of these results are doubtful; see the notes after them."], "values": [{"quantity": "barrier, from the bound molecule to the highest saddle", "eV": {"r²SCAN+rVV10": 2.63, "HSE06-D3(BJ)": 2.6, "optB88-vdW": 2.57, "rev-vdW-DF2": 2.5}, "agreement": "The slab's 4 methods with dispersion span 0.13 eV, or 5% of r²SCAN+rVV10's value."}, {"quantity": "energy of the highest saddle, from the reactants apart", "eV": {"r²SCAN+rVV10": 2.23, "HSE06-D3(BJ)": 1.96, "optB88-vdW": 2.03, "rev-vdW-DF2": 2.11}, "agreement": "The slab's 4 methods with dispersion agree on the sign, and span 0.27 eV, or 12% of r²SCAN+rVV10's value."}, {"quantity": "reaction energy with all the products on the surface, from the reactants apart", "eV": {"r²SCAN+rVV10": 1.71, "HSE06-D3(BJ)": 1.14, "optB88-vdW": 1.52, "rev-vdW-DF2": 1.64}, "agreement": "The slab's 4 methods with dispersion agree on the sign, and span 0.57 eV, or 33% of r²SCAN+rVV10's value."}, {"quantity": "reaction energy with the by-product in the gas, from the reactants apart", "eV": {"r²SCAN+rVV10": 1.84, "HSE06-D3(BJ)": 1.33, "optB88-vdW": 1.69, "rev-vdW-DF2": 1.75}, "agreement": "The slab's 4 methods with dispersion agree on the sign, and span 0.51 eV, or 28% of r²SCAN+rVV10's value."}], "notes": ["In HSE06-D3(BJ) the atoms' moments differ much from r²SCAN+rVV10's in the path's end."], "states": [{"state": "the saddle", "is": "a saddle", "energy_eV": 2.23, "lengths_Å": {"H109–Cl126": 1.52, "Mo121–Si85": 3.68, "Si85–H109": 2.23, "Mo121–Cl126": 2.73}, "angles_deg": {"Si85–H109–Cl126": 159, "Mo121–Cl126–H109": 56, "H109–Si85–Mo121": 35, "Cl126–Mo121–Si85": 68}, "imaginary_wavenumber_per_cm": 572, "bonded_neighbours_Å": {"Si85": "C82 1.89, C73 1.89, C83 1.90", "H109": "Cl126 1.52", "Mo121": "O122 1.66, Cl123 2.26, Cl125 2.27, Cl124 2.27, Cl126 2.73", "Cl126": "H109 1.52, Mo121 2.73"}, "bader_charges_e": {"Si85": 2.19, "H109": 0.07, "Mo121": 2.21, "Cl126": -0.47}, "gap_eV": {"r²SCAN+rVV10": 0.42, "HSE06-D3(BJ)": 1.0}, "dipole_e_Å": -1.23}, {"state": "the path's end", "is": "a minimum", "energy_eV": 1.71, "lengths_Å": {"H109–Cl126": 1.29, "Mo121–Si85": 3.17, "Si85–H109": 5.25, "Mo121–Cl126": 3.81}, "bonded_neighbours_Å": {"Si85": "C83 1.90, C73 1.92, C82 1.92, Mo121 3.17", "H109": "Cl126 1.29", "Mo121": "O122 1.66, Cl124 2.24, Cl125 2.24, Cl123 2.31, Si85 3.17", "Cl126": "H109 1.29"}, "bader_charges_e": {"Si85": 2.05, "H109": 0.3, "Mo121": 2.08, "Cl126": -0.31}, "gap_eV": {"r²SCAN+rVV10": 0.66, "HSE06-D3(BJ)": 1.17}, "dipole_e_Å": -1.34}, {"state": "the settled product", "bonded_neighbours_Å": {"Si85": "H109 1.47, C73 1.87, C83 1.88, C82 1.88", "H109": "Si85 1.47", "Mo121": "O122 1.66, Cl124 2.26, Cl125 2.27, Cl126 2.32, Si95 2.99", "Cl126": "Mo121 2.32"}, "bader_charges_e": {"Si85": 2.87, "H109": -0.68, "Mo121": 2.01, "Cl126": -0.49}, "gap_eV": {"r²SCAN+rVV10": 0.52, "HSE06-D3(BJ)": 1.23}, "dipole_e_Å": -1.26}], "notes_on_the_results": {"doubts": ["Another proposed path, which might be lower, came to nothing in DFT. What stays took another site.", "The total spin changes between the path's end and the products apart. The crossing between the spin states wasn't calculated, and may lie higher or slow the step.", "The single point of the path's end has a force of 0.25 eV/Å, where the run that made its structure had 0.01.", "The surface after the step isn't the equation's product, since Mo121–Si85 parted again as it relaxed."]}}], "rates": {"about": "Rates are by transition-state theory, from each named method's energies on r²SCAN+rVV10's structures, with a value for each temperature. The spread is the range of the methods' logarithms. rev-vdW-DF2 and optB88-vdW are close kin, so their agreement shows little. Gases are ideal, with their translation, rigid rotation, symmetry number and spin. Calculated vibrations are r²SCAN+rVV10's harmonic ones, of the whole molecule and of the surface's light atoms that it engages. A small imaginary one counts as real, and any under 50 cm⁻¹ is raised to that. Estimated vibrations come from a rule of ours, which turns a gas's rigid motions into soft vibrations and is fitted to calculated ones, so their prefactors are only typical ones. On 919 calculated states, most of them outside that fit, it misses the free energy's thermal part by 12% on average (about 13-fold in a rate at 280 °C), and by far more with bulky ligands, so it's shifted to match a like calculated state where there is one. Every site is taken to cover 0.2 nm², to match the calculated one, to ignore its neighbours and to trap each molecule that strikes it while it's empty. Desorption follows from that by detailed balance. “At once” marks a constant over kT/h, about 10¹³ s⁻¹, where this theory fails and no spread is given. A reaction's rate is how fast an unreacted site is converted for good, if that were its only reaction. A product can fall back until its by-product leaves, or until a further step uses it up, which is assumed to take a second. Only the time that a site spends unreacted is counted, so a rate can exceed that step's. The rate includes the wait for a molecule, so it can't exceed the collisions, and methods that all reach that limit may still differ on the barrier. Tunnelling, other conformers and a weakly bound molecule's free gliding are left out, so the spread isn't the whole error. These are single steps on an ideal face, and not rates of growth.", "celsius": [150, 250, 350, 450], "gas_pressure_Pa": 10, "log10_collisions_with_a_site_per_second": [4.2, 4.2, 4.1, 4.1], "the_whole_molecule": {"vibrations": "calculated", "entropy_of_adsorption_J_per_mol_K_at_250_C_and_1_bar": -163, "desorption": {"log10_rate_constant_per_second": {"r²SCAN+rVV10": ["at once", "at once", "at once", "at once"], "rev-vdW-DF2": ["at once", "at once", "at once", "at once"], "optB88-vdW": [11.3, 12.3, 12.9, "at once"], "HSE06-D3(BJ)": [10.1, 11.3, 12.1, 12.7]}}, "log10_share_of_sites_taken_if_it_did_not_react": {"r²SCAN+rVV10": [-8.8, -9.5, -10.0, -10.3], "rev-vdW-DF2": [-9.0, -9.7, -10.1, -10.4], "optB88-vdW": [-7.1, -8.1, -8.8, -9.3], "HSE06-D3(BJ)": [-5.9, -7.2, -8.0, -8.6], "spread": [3.1, 2.5, 2.1, 1.8]}}, "reactions": [{"equation": "Si–H* + MoOCl₄ → Si–(MoOCl₄·H)*", "note": "By r²SCAN+rVV10 at 450 °C its product mostly falls back, so its rate rests on the assumed further step, and would be higher if that is quicker.", "vibrations": "calculated", "over_its_transition_state_from_the_bound_molecule": {"log10_prefactor_per_second_at_250_C": 11.6, "arrhenius_activation_energy_eV_at_250_C": {"r²SCAN+rVV10": 1.57, "rev-vdW-DF2": 1.5, "optB88-vdW": 1.56, "HSE06-D3(BJ)": 1.47}, "log10_rate_constant_per_second": {"r²SCAN+rVV10": [-7.1, -3.6, -1.1, 0.6], "rev-vdW-DF2": [-6.3, -2.9, -0.6, 1.1], "optB88-vdW": [-7.0, -3.4, -1.0, 0.7], "HSE06-D3(BJ)": [-6.0, -2.6, -0.3, 1.3], "spread": [1.1, 1.0, 0.8, 0.7]}}, "log10_reverse_rate_constant_per_second": {"r²SCAN+rVV10": [-6.2, -2.6, -0.2, 1.5], "rev-vdW-DF2": [-4.1, -1.0, 1.2, 2.7], "optB88-vdW": [-4.7, -1.5, 0.8, 2.4], "HSE06-D3(BJ)": [-7.2, -3.5, -0.9, 0.9], "spread": [3.1, 2.5, 2.1, 1.8]}, "log10_rate_of_first_reaching_its_product_per_site_per_second": {"r²SCAN+rVV10": [-15.9, -13.1, -11.1, -9.7], "rev-vdW-DF2": [-15.3, -12.5, -10.7, -9.3], "optB88-vdW": [-14.0, -11.6, -9.8, -8.6], "HSE06-D3(BJ)": [-11.9, -9.8, -8.4, -7.3], "spread": [4.0, 3.3, 2.7, 2.4]}, "log10_rate_per_site_per_second_if_it_were_the_only_reaction": {"r²SCAN+rVV10": [-15.9, -13.1, -11.3, -11.2], "rev-vdW-DF2": [-15.3, -12.6, -11.9, -12.0], "optB88-vdW": [-14.0, -11.6, -10.7, -10.9], "HSE06-D3(BJ)": [-11.9, -9.8, -8.4, -8.3], "spread": [4.0, 3.3, 3.5, 3.7]}}, {"equation": "Si–H* + MoOCl₄ → Si–Cl* + MoHOCl₃", "vibrations": "calculated and estimated", "over_its_transition_state_from_the_bound_molecule": {"log10_prefactor_per_second_at_250_C": 12.1, "arrhenius_activation_energy_eV_at_250_C": {"r²SCAN+rVV10": 1.83, "rev-vdW-DF2": 1.75, "optB88-vdW": 1.8, "HSE06-D3(BJ)": 1.74}, "log10_rate_constant_per_second": {"r²SCAN+rVV10": [-9.7, -5.6, -2.7, -0.7], "rev-vdW-DF2": [-8.7, -4.8, -2.0, -0.1], "optB88-vdW": [-9.4, -5.3, -2.5, -0.5], "HSE06-D3(BJ)": [-8.6, -4.6, -2.0, 0.0], "spread": [1.1, 1.0, 0.7, 0.7]}}, "log10_reverse_rate_constant_per_second": {"r²SCAN+rVV10": [-13.8, -8.6, -5.1, -2.6], "rev-vdW-DF2": [-11.7, -7.0, -3.8, -1.4], "optB88-vdW": [-11.9, -7.2, -3.9, -1.5], "HSE06-D3(BJ)": [-14.2, -9.0, -5.5, -2.9], "spread": [2.5, 2.0, 1.7, 1.5]}, "desorption_of_its_by_product": {"log10_rate_constant_per_second": {"r²SCAN+rVV10": ["at once", "at once", "at once", "at once"], "rev-vdW-DF2": ["at once", "at once", "at once", "at once"], "optB88-vdW": ["at once", "at once", "at once", "at once"], "HSE06-D3(BJ)": [12.5, "at once", "at once", "at once"]}}, "log10_chance_that_a_colliding_molecule_reacts_before_it_leaves": {"r²SCAN+rVV10": [-22.7, -19.2, -16.8, -15.1], "rev-vdW-DF2": [-21.9, -18.6, -16.3, -14.6], "optB88-vdW": [-20.7, -17.6, -15.4, -13.9], "HSE06-D3(BJ)": [-18.7, -16.0, -14.1, -12.7], "spread": [4.0, 3.2, 2.7, 2.4]}, "log10_rate_per_site_per_second_if_it_were_the_only_reaction": {"r²SCAN+rVV10": [-18.5, -15.1, -12.7, -11.0], "rev-vdW-DF2": [-17.7, -14.4, -12.1, -10.5], "optB88-vdW": [-16.5, -13.4, -11.3, -9.8], "HSE06-D3(BJ)": [-14.5, -11.8, -10.0, -8.6], "spread": [4.0, 3.3, 2.7, 2.4]}}, {"equation": "Si–H* + MoOCl₄ → Si–MoOCl₃* + HCl", "vibrations": "calculated and estimated", "over_its_transition_state_from_the_bound_molecule": {"log10_prefactor_per_second_at_250_C": 11.6, "log10_rate_constant_per_second": {"r²SCAN+rVV10": [-19.2, -13.4, -9.3, -6.4], "rev-vdW-DF2": [-17.6, -12.0, -8.2, -5.5], "optB88-vdW": [-18.5, -12.7, -8.8, -6.0], "HSE06-D3(BJ)": [-18.9, -13.1, -9.1, -6.2], "spread": [1.6, 1.4, 1.1, 0.9]}}, "log10_rate_per_site_per_second_if_it_were_the_only_reaction": {"r²SCAN+rVV10": [-28.0, -22.9, -19.3, -16.8], "rev-vdW-DF2": [-26.6, -21.7, -18.3, -15.9], "optB88-vdW": [-25.6, -20.9, -17.7, -15.3], "HSE06-D3(BJ)": [-24.8, -20.2, -17.1, -14.9], "spread": [3.2, 2.7, 2.2, 1.9]}}]}, "notes_on_the_results": {"doubts": ["It ends on a hexagonally stacked bilayer, which is one of this polytype's two sorts of terrace.", "In r²SCAN+rVV10 the bound molecule closes the slab's gap, so part of an electron has probably moved between them, and the binding may depend more than usual on the cell and the functional."]}, "run_times": ["placing of the adsorbate's starts, by geometry alone: 2 s on 4 vCPUs (AMD EPYC).", "relaxations with a learned potential, and not DFT, 2 runs (126 atoms): 1 to 31 s each on one shared H100.", "anneals by molecular dynamics, and relaxations with a learned potential, and not DFT, 3 runs (120 to 126 atoms): 34 to 41 s each on one shared H100.", "search for poses with the learned potential PET-MAD-S 1.6.0 and D3 (126 atoms): 877 s on 16 vCPUs (Intel Xeon).", "r²SCAN+rVV10 relaxation, with the learned potential PET-MAD choosing the steps, 16 runs (120 to 126 atoms): 28 to 1,545 s each on 16 vCPUs (AMD EPYC, Intel Xeon).", "r²SCAN+rVV10 single point, with a search for lower electronic states, 20 runs (120 to 126 atoms): 44 to 777 s each on 16 vCPUs (AMD EPYC, Intel Xeon).", "r²SCAN+rVV10 relaxation of a molecule in the DFT code, with the learned potential PET-MAD choosing the steps, 3 runs (2 to 6 atoms): 17 to 30 s each on 8 vCPUs (AMD EPYC).", "r²SCAN+rVV10 single point of a molecule in the DFT code, with a search for lower electronic states, 3 runs (2 to 6 atoms): 23 to 94 s each on 8 vCPUs (AMD EPYC, Intel Xeon).", "search for the step's paths with the learned potential PET-MAD and D3(BJ), 3 runs (126 atoms): 1,358 to 8,738 s each on 16 vCPUs (AMD EPYC).", "first guesses at the step's saddles with the learned potential PET-MAD and D3(BJ), 3 runs (126 atoms): 208 to 427 s each on 16 vCPUs (AMD EPYC, Intel Xeon).", "searches for saddles and their ends with a learned potential, and not DFT, 9 runs (126 atoms): 18 to 378 s each on one shared H100.", "turning groups about their bonds, with no energies, 3 runs: 2 to 5 s each on 4 vCPUs (AMD EPYC).", "checks of the proposed structures with the learned potential PET-MAD and D3(BJ), 3 runs (126 atoms): 118 to 167 s each on 8 vCPUs (AMD EPYC).", "r²SCAN+rVV10 search for saddles and their ends in the DFT code, with the learned potential PET-MAD choosing the steps, 3 runs (126 atoms): 393 to 1,601 s each on 32 vCPUs (AMD EPYC).", "rev-vdW-DF2 single point of a molecule in the DFT code, with a search for lower electronic states, 3 runs (2 to 6 atoms): 17 to 58 s each on 8 vCPUs (AMD EPYC, Intel Xeon).", "optB88-vdW single point of a molecule in the DFT code, with a search for lower electronic states, 3 runs (2 to 6 atoms): 17 to 57 s each on 8 vCPUs (AMD EPYC, Intel Xeon).", "HSE06-D3(BJ) single point of a molecule in the DFT code, with a search for lower electronic states, 3 runs (2 to 6 atoms): 17 to 76 s each on 8 vCPUs (AMD EPYC, Intel Xeon).", "rev-vdW-DF2 single point, with a search for lower electronic states, 3 runs (120 to 126 atoms): 25 to 260 s each on 16 vCPUs (AMD EPYC, Intel Xeon).", "optB88-vdW single point, with a search for lower electronic states, 3 runs (120 to 126 atoms): 117 to 131 s each on 16 vCPUs (AMD EPYC, Intel Xeon).", "HSE06-D3(BJ) single point, with a search for lower electronic states, 3 runs (120 to 126 atoms): 176 to 454 s each on 16 vCPUs (Intel Xeon).", "rev-vdW-DF2 single points on 3 structures in the DFT code, with a search for lower electronic states (126 atoms): 133 s on 16 vCPUs (AMD EPYC).", "optB88-vdW single points on 3 structures in the DFT code, with a search for lower electronic states (126 atoms): 307 s on 16 vCPUs (Intel Xeon).", "HSE06-D3(BJ) single points on 3 structures in the DFT code, with a search for lower electronic states (126 atoms): 601 s on 16 vCPUs (AMD EPYC).", "rev-vdW-DF2 single points on 4 structures in the DFT code, with a search for lower electronic states, 2 runs (126 atoms): 194 to 1,002 s each on 16 vCPUs (AMD EPYC, Intel Xeon).", "optB88-vdW single points on 4 structures in the DFT code, with a search for lower electronic states, 2 runs (126 atoms): 489 to 553 s each on 16 vCPUs (AMD EPYC).", "HSE06-D3(BJ) single points on 4 structures in the DFT code, with a search for lower electronic states, 2 runs (126 atoms): 1,757 to 5,422 s each on 16 vCPUs (Intel Xeon).", "search for the lowest product with the learned potential PET-MAD and D3(BJ) (126 atoms): 391 s on 16 vCPUs (AMD EPYC).", "r²SCAN+rVV10 force constants by finite differences in the DFT code, 6 runs (120 to 126 atoms): 76 to 865 s each on 16 vCPUs (AMD EPYC, Intel Xeon).", "r²SCAN+rVV10 force constants by finite differences in the DFT code (6 atoms): 155 s on 8 vCPUs (AMD EPYC).", "single points of a molecule or a capped cluster in HSE06-D3(BJ), ωB97M-V, r²SCAN+rVV10, in a triple-zeta basis, in the DFT code, 11 runs (6 to 20 atoms): 8 to 84 s each on 8 vCPUs (AMD EPYC, Intel Xeon).", "CCSD(T) of a molecule or a capped cluster in a triple-zeta basis, with MP2 in a quadruple-zeta one, in the DFT code, 3 runs (14 atoms): 36 to 142 s each on 8 vCPUs (AMD EPYC, Intel Xeon).", "CCSD(T) of a molecule or a capped cluster in a triple-zeta basis, with MP2 in a quadruple-zeta one, in the DFT code, 2 runs (6 atoms): 26 to 98 s each on 16 vCPUs (AMD EPYC, Intel Xeon).", "CCSD(T) of a molecule or a capped cluster in a triple-zeta basis, with MP2 in a quadruple-zeta one, in the DFT code, 6 runs (20 atoms): 74 to 301 s each on 32 vCPUs (AMD EPYC, Intel Xeon)."]}